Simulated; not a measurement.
{"formula": "MnSiO3", "space_group": "C2/c", "property": "the elastic constants, and the bulk, shear and Young's moduli, in a hybrid", "method": {"name": "small strains in a hybrid, starting from the crystal as relaxed in B3LYP", "program": "dft", "run_in": "B3LYP", "as_run": ["The DFT code strained the relaxed crystal in B3LYP. Its stresses aren't corrected for its coarse k-mesh, since we make no such correction for a magnetic insulator."], "by_quantity": ["bulk modulus: B3LYP, Hill's mean"], "in_general": "The crystal is strained slightly along each independent direction, in the hybrid that relaxed it and its own magnetic order. Each cell's atoms are relaxed on a coarse k-mesh, and r²SCAN's change of stress on a fine one corrects for that, except in a magnetic or correlated insulator, or where a strain nearly closes r²SCAN's gap. The moduli are Hill's means at 0 K. The DFT code relaxes the crystal and each strained cell's atoms, and gives the stresses. Our own scripts combine them and fit the constants."}, "notes": ["The DFT code strained the relaxed crystal in B3LYP. Its stresses aren't corrected for its coarse k-mesh, since we make no such correction for a magnetic insulator."], "caution": "Some of these results are doubtful; see the notes after them.", "structure": {"cell": {"a": 10.133, "b": 9.483, "c": 5.421, "beta": 111.09}, "sites": [["Mn", "4e", 0, 0.112, 0.25], ["Mn", "4e", 0, 0.7546, 0.25], ["Si", "8f", 0.2027, 0.4163, 0.2257], ["O", "8f", 0.123, 0.2672, 0.138], ["O", "8f", 0.1249, 0.0898, 0.6567], ["O", "8f", 0.1527, 0.4886, 0.453]], "relaxed_in": "B3LYP", "starting_structure": "a measured one from the Crystallography Open Database"}, "values": {"bulk_modulus_in_GPa": 75, "shear_modulus_in_GPa": 42, "Young's_modulus_in_GPa": 106}, "notes_on_the_results": {"notes": ["Elastic constants in GPa (atoms relaxed under strains of about 1%, x along a and y in the plane of a and b): C₁₁ = 93.5, C₁₂ = 42.1, C₁₃ = 57.3, C₂₂ = 95.0, C₂₃ = 79.4, C₃₃ = 273, C₄₄ = 60.0, C₅₅ = 46.8, C₆₆ = 33.0, C₁₅ = 25.7, C₂₅ = 13.6, C₃₅ = 10.8, C₄₆ = 7.7.", "A polycrystal, by Hill's mean: bulk modulus 75.3 GPa, shear modulus 41.9 GPa, Young's modulus 106 GPa, Poisson's ratio 0.27. The crystal is so anisotropic that the mean is only a rough guide, since Reuss's and Voigt's bounds put the bulk modulus between 59.5 and 91.0 GPa."]}, "run_times": {"this_calculation": ["B3LYP relaxation in a fixed cell for the elastic constants, 9 runs (40 atoms, 12 k-points, spin-polarised): from 1.8 min (3 steps) to 3.5 min (6 steps) on 16 vCPUs (AMD EPYC), summing to 23 min."]}}